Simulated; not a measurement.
{"formula": "C12H7FeNO3S3", "space_group": "P2_1", "property": "spin–orbit splittings at the band edges", "method": {"name": "r²SCAN with spin–orbit coupling", "program": "dft", "known_error": "In our tests on 11 semiconductors with no atom heavier than tellurium, r²SCAN's split-off energies were typically 5% under the measured ones (in Carrier and Wei, arXiv:cond-mat/0403409), while its gaps are usually too narrow, and its spin splittings have had only one test against measurement (Sakano et al., arXiv:1205.3005)."}, "notes": ["The bands, and so the gap, were made self-consistent with spin–orbit coupling, with no atom moved.", "Coordinates of k are in the reciprocal axes of the conventional cell."], "caution": "The crystal's structure or ground state is in some doubt; see the notes after the results.", "structure": {"cell": {"a": 9.055, "b": 7.079, "c": 10.637, "beta": 96.07}, "sites": [["N", "2a", 0.0863, -0.0055, 0.37], ["H", "2a", 0.1121, 0.004, 0.8644], ["H", "2a", 0.1293, 0.5037, 0.2676], ["H", "2a", 0.2212, 0.3612, 0.053], ["H", "2a", 0.2155, 0.6132, 0.0565], ["H", "2a", 0.3476, 1.0038, 0.7656], ["H", "2a", 0.3464, 0.0021, 0.5347], ["H", "2a", 0.3901, 0.4935, 0.0725], ["Fe", "2a", 0.2335, 0.9917, 0.2484], ["C", "2a", 0.0266, 0.4992, 0.4416], ["C", "2a", 0.0263, 0.5014, 0.3107], ["C", "2a", 0.0595, 0.4955, 0.6722], ["C", "2a", 0.1036, 0.4937, 0.8024], ["C", "2a", 0.1097, 0.0023, 0.7625], ["C", "2a", 0.1069, 0.9978, 0.5009], ["C", "2a", 0.2427, 1.0021, 0.7064], ["C", "2a", 0.2427, 0.0004, 0.5765], ["C", "2a", 0.2765, 0.4905, 0.0276], ["C", "2a", 0.3299, 0.1951, 0.3054], ["C", "2a", 0.3472, 0.8174, 0.3281], ["C", "2a", 0.3286, -0.023, 0.1145], ["O", "2a", 0.4029, 0.3217, 0.3401], ["O", "2a", 0.3818, -0.0323, 0.0209], ["O", "2a", 0.4316, 0.714, 0.3785], ["S", "2a", 0.0382, 0.9884, 0.1073], ["S", "2a", 0.179, 0.4986, 0.5549], ["S", "2a", 0.2896, 0.4971, 0.8601]], "relaxed_in": "r²SCAN+rVV10", "starting_structure": "a measured one from the Crystallography Open Database"}, "values": {"r²SCAN_gap_without_the_coupling_eV": 1.04, "r²SCAN_gap_with_the_coupling_eV": 1.04, "valence_top_at": "zone-boundary point k = (0.5, 0, 0)", "conduction_bottom_at": "zone-boundary point k = (0.5, 0, −0.5)", "valence_spin_splitting_meV": 0, "valence_spin_splitting_coefficient_α_eV_Å": "under 0.05", "conduction_spin_splitting_meV": 0, "conduction_spin_splitting_coefficient_α_eV_Å": "under 0.05"}, "ground_state": {"method": "r²SCAN+rVV10", "program": "dft", "energy_above_hull_meV_per_atom": 288, "magnetic_order": "none"}, "notes_on_the_results": {"notes": ["Without the coupling, neither edge is a threefold level that lies clear of the other bands, so no split-off energy is given.", "Spins at the valence edge: the band's two branches lie within 1 meV of each other. Near the zone-boundary point k = (0.5, 0, 0) they have no splitting that is linear in k, or one with a coefficient under 0.05 eV Å.", "Spins at the conduction edge: the band's two branches lie within 1 meV of each other. Near the zone-boundary point k = (0.5, 0, −0.5) they have no splitting that is linear in k, or one with a coefficient under 0.05 eV Å.", "The remaining notes are on the crystal's structure and ground state.", "The crystal's relaxation moved far from the starting structure.", "Its volume ends 7% smaller than in the measured structure from which it began. The calculation leaves out thermal and zero-point expansion.", "In our tests on crystals of molecules, so narrow a gap in r²SCAN+rVV10 was typically 40 to 50% narrower than HSE06's."]}, "run_times": {"this_property": ["r²SCAN single point, 2 runs (54 atoms): 12 s (18 k-points) and 30 s (60 k-points) on 16 vCPUs.", "r²SCAN single point with band energies, 3 runs (54 atoms, 18 k-points): from 38 s (bands at 20 k-points) to 50 s (bands at 44 k-points) on 16 vCPUs (Intel Xeon), summing to 2.2 min.", "r²SCAN+SOC single point with band energies (54 atoms, 18 k-points, with a search for the band edges over many further k-points): 6.0 min on 16 vCPUs (Intel Xeon).", "Together these used 2.4 vCPU-hours."]}}